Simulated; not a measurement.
{"material": "amorphous Hf₆₉Sr₂₀Zr₁₁ oxynitride with 17% N", "family": "amorphous high-κ oxides", "design": {"base": "Hf", "second": "Zr", "second_percent": 11, "third": "Sr", "third_percent": 20, "fourth": null, "fourth_percent": 0, "nitrogen": 17}, "nominal_atomic_percent": {"Hf": 25.95, "N": 10.61, "O": 51.79, "Sr": 7.52, "Zr": 4.14}, "method": "The learned potential PET-MAD-S 1.6 cooled 6 melts of about 98 atoms (starting temperature 4300 to 4500 K) at 95 to 99 K/ps, with its pressure corrected to DFT's, to 45% of their starting temperature, and then to 300 K in a few ps. r²SCAN+rVV10 then relaxed each glass's atoms and volume at 0 K. Springs kept the hot anions from pairing. So fast a quench leaves more disorder than a real glass has, and the composition may really crystallise or unmix. VASP then calculated the cells in r²SCAN+rVV10 at one k-point, without spin. A cell counts as relaxed if no force is over 0.15 eV/Å. A learned potential proposes how the ions follow a strain or a field, and directions in which it slides are pinned. That can leave one cell's modulus a fifth too high. The moduli are Voigt's averages, an upper bound. Neighbours are counted within 1.32 times the cation's usual distance to its three nearest anions, and their means are over the cations. The mean bond length averages each kind of bond's median. The formation energy is from the elements' crystals and molecules, whose runs had their own cutoff and k-meshes, with no correction. The electrons' responses are plain r²SCAN's. The spectrum is of independent electrons on a finer mesh, with the empty bands raised by HSE06's shift. Tauc's line is fitted where α is 30,000 to 200,000 per cm, and no gap is given where it ends well below the cells' lowest transitions. The index is at 633 nm, from ε∞ in a finite field, with that spectrum's dispersion.", "check_against_measurements": {"summary": "Against measurements on dense films and bulk glasses of oxides and oxynitrides, this method's mean error, and its root-mean-square error in a change, were: density 1% low and 5% (45 cases); Young's modulus 18% low and 21% (29 cases); index 1% high and 3% (34 cases); dielectric constant κ 3% low and 37% (76 cases); Tauc gap 13% low and 23% (31 cases, and 1 with no value). Over amorphous materials of all sorts, they were 1% high and 2% for 50 bond lengths, and 1% high and 13% for 53 coordination numbers. No formation energy or thermal conductivity was compared.", "properties": {"density": {"bar": "met", "least_change_taken_as_resolved": "12%"}, "Young's modulus": {"bar": "missed, with an error in a change of 21% (23% among films), against a bar of 11% and 64% for predicting no change", "least_change_taken_as_resolved": "26%"}, "refractive index": {"bar": "missed, with an error in a change of 4.1% among films, against a bar of 3.5% and 19% for predicting no change", "least_change_taken_as_resolved": "7%"}, "dielectric constant κ": {"bar": "missed, with an error in a change of 37% (45% among films), against a bar of 15% and 90% for predicting no change", "least_change_taken_as_resolved": "57%"}, "Tauc gap": {"bar": "missed, with an error in a change of 23%, against a bar of 9% and 39% for predicting no change", "least_change_taken_as_resolved": "26%"}, "mean bond length": {"bar": "missed, with an error in a change of 2.7% among films, against a bar of 2% and 22% for predicting no change", "least_change_taken_as_resolved": "4%"}, "mean coordination number": {"bar": "missed, with an error in a change of 13% (15% among films), against a bar of 10% and 69% for predicting no change", "least_change_taken_as_resolved": "17%"}}}, "density_g_per_cm3": {"mean": 8.073, "standard_error": 0.06, "cells": 6}, "youngs_modulus_gpa": {"mean": 121.333, "standard_error": 6.952, "cells": 6}, "refractive_index": {"mean": 2.145, "standard_error": 0.013, "cells": 4}, "static_dielectric_constant": {"mean": 19.484, "standard_error": 0.731, "cells": 4}, "tauc_gap_ev": {"mean": 3.909, "standard_error": 0.105, "cells": 4}, "mean_coordination": {"mean": 6.163, "standard_error": 0.055, "cells": 6}, "mean_bond_length_angstrom": {"mean": 2.221, "standard_error": 0.005, "cells": 6}, "formation_energy_ev_per_atom": {"mean": -3.298, "standard_error": 0.008, "cells": 6}, "reuss_lower_bound_on_youngs_modulus_gpa": 110.808, "neighbours": {"Hf": {"N": {"number": 1.216, "median_distance_angstrom": 2.119}, "O": {"number": 4.739, "median_distance_angstrom": 2.104}}, "N": {"Hf": {"number": 3.0, "median_distance_angstrom": 2.119}, "Sr": {"number": 0.5, "median_distance_angstrom": 2.713}, "Zr": {"number": 0.419, "median_distance_angstrom": 2.107}}, "O": {"Hf": {"number": 2.377, "median_distance_angstrom": 2.104}, "Sr": {"number": 0.908, "median_distance_angstrom": 2.583}, "Zr": {"number": 0.384, "median_distance_angstrom": 2.143}}, "Sr": {"N": {"number": 0.705, "median_distance_angstrom": 2.713}, "O": {"number": 6.295, "median_distance_angstrom": 2.583}}, "Zr": {"N": {"number": 1.083, "median_distance_angstrom": 2.107}, "O": {"number": 4.875, "median_distance_angstrom": 2.143}}}, "spectrum": {"note": "Near and below the gap it includes the defect states that so fast a quench leaves.", "photon_energy_ev": [2.9, 3.4, 3.9, 4.4, 4.9, 5.4, 5.9, 6.4, 6.9], "epsilon_2": [0.0, 0.0, 0.02, 0.308, 0.999, 1.9, 2.841, 3.564, 4.226]}, "notes_on_the_results": {"remarks": ["HSE06's highest filled and lowest empty levels at Γ, which may be a defect's, lie 3.85, 4.23, 3.80, 4.16 eV apart in the cells. It puts the six levels on each side of the gap 0.88 eV further apart, on average, than r²SCAN does.", "Tauc's line is fitted to the cells' mean r²SCAN spectrum of independent electrons, raised by that much, where α is 30,000 to 200,000 cm⁻¹. α first reaches 10,000 cm⁻¹ at 4.20 eV and 100,000 cm⁻¹ at 4.95 eV.", "The cells' own indices are 2.137, 2.153, 2.115, 2.176, and those cells' mean density is 8.071 g/cm³."]}, "run_times": ["melt and quench on the learned potential PET-MAD-S 1.6 (with VASP's single points, to correct its pressure), 6 runs (96 to 103 atoms): 7,170 to 8,631 s each on 4 vCPUs (AMD EPYC).", "r²SCAN+rVV10 relaxation in VASP, 6 runs (96 to 103 atoms): 389 to 808 s each on 16 vCPUs (AMD EPYC, Intel Xeon).", "r²SCAN response to a field in VASP, 4 runs (96 to 103 atoms): 1,351 to 2,582 s each on 16 vCPUs (AMD EPYC, Intel Xeon).", "r²SCAN+rVV10 force constants in VASP, 4 runs (96 to 103 atoms): 780 to 917 s each on 16 vCPUs (AMD EPYC).", "r²SCAN+rVV10 elastic constants in VASP, 6 runs (96 to 103 atoms): 851 to 1,833 s each on 16 vCPUs (AMD EPYC, Intel Xeon).", "HSE06 levels in VASP, 4 runs (96 to 103 atoms): 229 to 332 s each on 16 vCPUs (AMD EPYC, Intel Xeon).", "r²SCAN optical spectrum in VASP, 4 runs (96 to 103 atoms): 639 to 1,279 s each on 16 vCPUs (AMD EPYC, Intel Xeon)."]}